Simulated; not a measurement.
{"formula": "Co2SiO4", "space_group": "Pnma", "property": "a calculation that gave no result", "of": "the elastic constants, and the bulk, shear and Young's moduli", "method": {"name": "small strains, starting from the crystal as relaxed in MS2", "program": "VASP 6.6.1", "in_general": "The cell is strained slightly along each independent direction, its atoms are relaxed, and the elastic constants are read from the stresses, in the ground state's own method and magnetic order. The moduli are Hill's means for a dense polycrystal at 0 K. They say how a perfect crystal gives at first, and nothing of when it yields or breaks. Our DFT code, VASP or ABINIT gives the forces and stresses, and our own scripts fit the constants to them. Outside our DFT code they also relax the atoms, and they correct VASP's stress for its cutoff."}, "notes": ["Its times may leave out other runs that it had begun."], "structure": {"cell": {"a": 10.248, "b": 5.983, "c": 4.785}, "sites": [["Co", "4a", 0, 0, 0], ["Co", "4c", 0.2253, 0.25, 0.4925], ["Si", "4c", 0.4059, 0.25, 0.9268], ["O", "4c", 0.0536, 0.25, 0.714], ["O", "4c", 0.4071, 0.25, 0.2669], ["O", "8d", 0.1633, 0.5322, 0.2793]], "relaxed_in": "MS2", "starting_structure": "a measured one from the Crystallography Open Database"}, "notes_on_the_results": {"notes": ["It was stopped before it finished."]}, "run_times": {"this_calculation": ["The learned potential PET-OMat, finite-difference Hessian to precondition DFT's relaxation, 13 runs (28 atoms): 27 to 37 s each on 4 vCPUs (AMD EPYC), summing to 6.9 min.", "VASP, MS2 relaxation in a fixed cell, 12 runs (28 atoms, 64 k-points, spin-polarised): from 74 min (5 steps) to 4.7 h (9 steps) on 32 vCPUs, summing to 33 h.", "VASP, MS2 relaxation in a fixed cell, unconverged (28 atoms, 64 k-points, spin-polarised, 26 steps): 8.9 h on 32 vCPUs (AMD EPYC).", "Together these used 1333 vCPU-hours."]}}